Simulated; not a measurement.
{"formula": "RhPS", "space_group": "Pca2_1", "property": "second-order optical susceptibility", "method": {"name": "r²SCAN perturbation theory to third order, for the electrons at low frequency with the ions held", "program": "The DFT code, with our own scripts for the figures over directions", "known_error": "In our tests on 17 crystals with gaps over 1.5 eV in r²SCAN, a main entry was typically 15% from the one measured with infrared light and at worst 3 times it, in NaNO₂, and small entries were far rougher."}, "notes": ["The response has local fields but no excitons, and keeps r²SCAN's own gap, which is about 1.9 eV on its k-mesh, though a mesh can miss the band edges.", "d is half of χ⁽²⁾, in Voigt's notation with x, y and z along a, b and c. Symmetry, and Kleinman's at low frequency, gives the entries that aren't listed, and all change sign in the inverted crystal.", "A powder's d is Kurtz and Perry's root mean square over orientations, which ignores phase matching. The largest d is a size, without its sign.", "The remaining notes are on the crystal's structure and ground state.", "The gap in r²SCAN is typically 20 to 30% too narrow, by our tests."], "structure": {"cell": {"a": 5.661, "b": 5.698, "c": 5.641}, "sites": [["Rh", "4a", 0.0091, 0.2408, 0], ["P", "4a", 0.1094, 0.1342, 0.387], ["S", "4a", 0.1096, 0.6431, 0.1043]], "relaxed_in": "r²SCAN", "starting_structure": "a calculated one from the Open Quantum Materials Database"}, "values": {"powder_d_pm_per_V": 16.0, "largest_d_with_pump_and_harmonic_polarised_alike_pm_per_V": 26.4, "light_polarised_for_that_d": "along c", "d_pm_per_V": {"d33": 26.4, "d31": -19.3, "d32": -10.3}, "refractive_indices_for_light_polarised": {"along a": 3.902, "along b": 3.887, "along c": 3.904}, "miller_ratio_pm_per_V": 0.006}, "ground_state": {"method": "r²SCAN", "program": "dft", "energy_above_hull_meV_per_atom": 0, "magnetic_order": "none"}, "notes_on_the_results": {"notes": ["Miller's ratio is the powder's d over the cube of the mean linear susceptibility. The run bounds its own numerical error at 0.02 pm/V in an entry of d."]}, "run_times": {"this_property": ["r²SCAN DFPT Raman tensors and χ⁽²⁾ with their ground state (12 atoms, 4×4×4 k-mesh, 6×6×6 k-mesh for the density and further k-points of its own for the field's response): 3.7 min on 16 vCPUs (AMD EPYC)."]}}